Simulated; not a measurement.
{"formula": "NdGaO3", "space_group": "Pnma", "property": "relaxed structure and ground state", "method": {"name": "PBE0", "program": "our DFT code", "in_general": "The crystal is relaxed with density functional theory in our DFT code, a plane-wave PAW code, using PBE0, a hybrid functional with a quarter of exact exchange, with spin. DFT starts from a learned potential's guess (PET-MAD or PET-OMat) where that lies near the starting structure, and from the starting structure too where the guess goes far. A few collinear magnetic orders are tried wherever a moment survives, and the relaxation keeps the starting symmetry unless such an order lowers it. All this is at 0 K, for perfectly ordered crystals, without zero-point energy, spin–orbit coupling, a Hubbard U or long-range dispersion forces. Here r²SCAN relaxes each crystal first and searches its magnetic orders. PBE0 then relaxes it again on a coarser k-mesh, and its energy is corrected to the usual mesh by the change that r²SCAN shows between the two. In HSE06, where we tested it, that leaves an error of about 2 meV per atom in an insulator, and up to 20 in a metal. Where both functionals give a crystal no moments and a gap of over 0.15 eV, and r²SCAN shows that the coarser mesh displaces its structure, that is corrected in the same way.", "caveats": ["Holding 4f in the core can leave false steps in formation energy against La and Lu, which keep it in the valence. We haven't measured them in PBE0. A frozen 4f shell overstates the lanthanides' contraction. In our r²SCAN tests against measured cells, insulators' volumes were typically 2% too large with Pr or Nd and 1 to 2% too small with Dy to Tm, against 0.5% too large with Y, La or Lu.", "Our PAW files hold the 4f electrons of Nd in the core, as those of a trivalent ion, so its 4f moments and levels are left out unless a method treats that shell by name."]}, "notes": ["Nd is calculated as trivalent, with its 4f electrons held in the core, so their moment and levels are left out. Its PAW file is pslibrary's, regenerated by Quantum ESPRESSO 7.5's atomic code with an added f projector that was set by agreement with VASP.", "Holding 4f in the core can leave false steps in formation energy against La and Lu, which keep it in the valence. We haven't measured them in PBE0. A frozen 4f shell overstates the lanthanides' contraction. In our r²SCAN tests against measured cells, insulators' volumes were typically 2% too large with Pr or Nd and 1 to 2% too small with Dy to Tm, against 0.5% too large with Y, La or Lu."], "structure": {"cell": {"a": 5.531, "b": 7.711, "c": 5.417}, "sites": [["Nd", "4c", 0.0482, 0.25, 0.4883], ["Ga", "4a", 0, 0, 0], ["O", "4c", 0.4802, 0.25, 0.5819], ["O", "8d", 0.2095, 0.5439, 0.7103]], "relaxed_in": "PBE0", "starting_structure": "a measured one from the Crystallography Open Database", "before_relaxation": {"space_group": "Pnma", "cell": {"a": 5.495, "b": 7.687, "c": 5.418}, "sites": [["Nd", "4c", 0.0427, 0.25, 0.4909], ["Ga", "4a", 0, 0, 0], ["O", "4c", 0.4819, 0.25, 0.5803], ["O", "8d", 0.2092, 0.5426, 0.7098]]}}, "values": {"volume_Å3_per_atom": 11.55, "density_g_per_cm3": 7.53, "formation_energy_eV_per_atom": -2.786, "band_gap_eV": 6.33, "least_direct_gap_eV": 6.42, "magnetic_order_without_4f_moments": "none"}, "measured": ["Measured at an unlisted temperature: a = 5.495 Å, b = 7.687 Å and c = 5.418 Å (Vasylechko et al., Journal of Alloys and Compounds 297, 46, 2000; COD 1522094). The relaxed volume is 0.9% larger. In the measured cell, the relaxed fractional coordinates put every atom within 0.04 Å of its measured place."], "notes_on_the_results": {"notes": ["Relaxed NdGaO₃: space group Pnma, 20 atoms in the primitive cell, 11.55 Å³ per atom, 7.53 g/cm³", "Neighbours: Nd has 8 O at 2.36 to 2.72 Å [2 more O at 3.11 to 3.18 Å]. Ga has 6 O (4 at 1.98 and 2 at 2.00 Å) [GaO₆ octahedron]. O1 has 2 Ga at 1.98 Å (153° apart) and 2 Nd at 2.36 and 2.44 Å. O2 has 2 Ga at 1.98 and 2.00 Å (153° apart) and 3 Nd (1 at 2.39, 1 at 2.57 and 1 at 2.72 Å). The shortest Nd–Ga distance is 3.16 Å, Nd–Nd 3.78 Å and Ga–Ga 3.86 Å.", "Formation energy: −2.786 eV per atom, from double hcp Nd (space group P6_3/mmc), α-Ga (space group Cmce) and O₂ molecules.", "Magnetism: no moments. Nd's 4f moment is left out, since its 4f electrons are held in the core.", "r²SCAN had relaxed the crystal to 11.57 Å³ per atom.", "Band gap (PBE0): 6.33 eV, indirect, from the zone-boundary point k = (0.5, 0, 0.5) to Γ. The least direct gap is 6.42 eV, at Γ. On this structure r²SCAN's gap is 4.57 eV, and its least direct gap is 4.70 eV. Here k is in the reciprocal axes of the conventional cell."]}, "run_times": {"this_calculation": ["The learned potential PET-OMat, first guess at the structure, which DFT may not use (20 atoms): 8 s on 4 vCPUs (AMD EPYC).", "Our DFT code, r²SCAN single point, 4 runs (20 atoms): from 10 s (18 k-points) to 24 s (180 k-points) on 4 vCPUs (Intel Xeon), summing to 75 s.", "Our DFT code, r²SCAN relaxation (20 atoms, 36 k-points, 5 steps): 15 s on 4 vCPUs (Intel Xeon 6975P-C).", "Our DFT code, PBE0 relaxation (20 atoms, 18 k-points, 6 steps): 3.5 min on 16 vCPUs (Intel Xeon).", "Our DFT code, r²SCAN single point with band energies (20 atoms, 36 k-points, bands at 72 k-points): 7 s on 16 vCPUs (AMD EPYC).", "Our DFT code, r²SCAN single point with band energies (20 atoms, 36 k-points, bands at 15 k-points): 13 s on 4 vCPUs (Intel Xeon).", "Our DFT code, PBE0 single point with band energies (20 atoms, 24 k-points, bands at 2 k-points): 66 s on 16 vCPUs (Intel Xeon).", "Together these used 83 vCPU-minutes."]}}